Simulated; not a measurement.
{"formula": "Tb3Al", "space_group": "Pm-3m", "property": "optical response and colour of a metal", "method": {"name": "r²SCAN", "program": "our DFT code", "known_error": "In our tests on 21 metals, its reflectance near 633 nm missed the measured one by 4 percentage points in the median, but by 19 to 28 in copper, TiN and AuAl₂, and in an earlier test by 38 in VN."}, "notes": ["The spectrum is that of independent particles, without local fields or spin–orbit coupling. The free electrons' damping isn't calculated, but taken as 0.1 eV. The transitions between bands are smeared by 0.1 eV, and their lifetimes, which would smooth peaks and dips, are left out.", "A reflectance is a flat surface's at normal incidence, and the colour is that of its mirror reflection in daylight. They and ε are means over polarisations. The film is free-standing and has that mean ε, and the sunlight is AM1.5G. The sphere is far smaller than the wavelength, and a value for a range is a mean over photon energy. The dip is the lowest clear local minimum from 390 to 750 nm, and its place is only rough.", "These are the figures of the magnetic order that is given, and can change much with that order. The plasma energy and colour can be far off if the moments are false. The 4f electrons of Tb are held in the core, so every transition from or to them is missing.", "The lowest plasmon is taken as the first energy at which ε₁ rises through zero with an ε₂ under 2, or under 5 if that zero is sharp. The strongest peak of energy loss can lie far higher. Over 8 eV ε₁ often grazes zero, so the plasmon can be many eV wide, and another zero could have counted. Its energy hasn't been tested against measurement.", "The remaining notes are on the crystal's structure and ground state.", "A real form can lie above another if it is made at high pressure or temperature. DFT can also misrank two forms, as r²SCAN puts rutile above anatase, and hcp Co above bcc.", "Tb is calculated as trivalent, with its 4f electrons held in the core, so their moment and levels are left out. Its PAW file is pslibrary's, regenerated with an added f projector that was set by agreement with VASP."], "caution": "The crystal's structure or ground state is in some doubt; see the notes after the results.", "structure": {"cell": {"a": 4.756}, "sites": [["Tb", "3c", 0, 0.5, 0.5], ["Al", "1a", 0, 0, 0]], "relaxed_in": "r²SCAN", "starting_structure": "a calculated one from the Materials Project"}, "values": {"unscreened_plasma_energy_of_free_electrons_eV": 3.74, "lowest_plasmon_eV": 12.9, "interband_onset_eV": null, "reflectance_percent": {"450 nm": 51, "550 nm": 62, "633 nm": 69, "650 nm": 69}, "permittivity_at_633_nm": {"ε1": -13, "ε2": 21}, "dip_in_reflectance": {"wavelength_nm": 400, "reflectance_percent": 43}, "interband_ε2": {"0.5 eV": 25, "0.75 eV": 18, "1 eV": 33, "1.25 eV": 36, "1.5 eV": 39, "2 eV": 19, "3 eV": 9.1, "5 eV": 6.1}, "plasmonic_quality_−ε1/ε2_at_633_nm": 0.65, "colour_CIELAB": {"L*": 83, "a*": 1, "b*": 10, "C*": 10}, "sunlight_absorbed_by_an_opaque_piece_percent": 40, "daylight_through_a_10_nm_film_percent": 27, "absorption_of_a_small_sphere_in_water_um2_per_um3": {"400 to 700 nm": 21, "700 to 1350 nm": 3.5}, "mean_interband_ε2_from_800_to_2500_nm": 29}, "ground_state": {"method": "r²SCAN", "program": "our DFT code", "energy_above_hull_meV_per_atom": 29, "magnetic_order_without_4f_moments": "ferromagnetic", "kind_of_order_is_decided_in_this_method": false}, "notes_on_the_results": {"notes": ["The mean ε₁ first rises through zero at 0.69 eV, but with an ε₂ of 20 that is too damped to count as a plasmon. The lowest zero that is sharp, or has little loss, is the plasmon at 12.90 eV.", "Up to 8 eV, the mean ε₂ of the transitions between bands has local peaks of 43 at 1.6 eV and 12 at 3.5 eV. It is already over 1 at 0.3 eV, the lowest energy that is looked at, so no onset is given. A clear window, in which it stays under 1 just above the plasmon, is looked for only where the plasmon lies under 5 eV.", "Between 0.5 and 5 eV, a small sphere of it in water absorbs with its most prominent peak at 4.44 eV, where its cross-section for each volume is 79 μm² per μm³ and ε is −2.5 + 5.8i. The sphere's plasmon needs ε₁ near −3.5 and a small ε₂.", "The remaining notes are on the crystal's structure and ground state.", "Another structure of this formula, one built by analogy with a form of Ce₃Al, in space group P6_3/mmc, lies 19 meV per atom below the crystal.", "The magnetic order is undecided, since the lowest states are too close to rank with confidence. DFT often gives a metal weak moments, outside its 4f shells, that the real one lacks, so this one's may not be real.", "Its lanthanide's own metal may have a lower magnetic order or stacking than we have counted, which could raise the energy above the hull slightly."]}, "run_times": {"this_property": ["Our DFT code, r²SCAN single point with independent-particle optics (4 atoms, 2,048 k-points, 46 empty bands, spin-polarised): 2.9 min on 4 vCPUs (AMD EPYC)."]}}